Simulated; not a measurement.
{"formula": "Sc2PTe", "space_group": "R3m", "property": "plasma frequency and Fermi velocity", "method": {"name": "r²SCAN", "program": "The DFT code and BoltzTraP2 26.3.1", "known_error": "In our tests on 28 metals, its plasma frequencies missed the measured ones by 13% in the median and were mostly too high, most of all in the magnets Fe and FeSn, at 1.7 and 2.6 times the measured."}, "notes": ["BoltzTraP2 interpolated the bands from 266 irreducible k-points. The sums over the Fermi surface are at 300 K, without spin–orbit coupling. The plasma frequency is Drude's, unscreened. All electrons are taken to have one mean free path λ, which isn't calculated. Correlations that make electrons heavier are left out."], "caution": "The crystal's structure or ground state is in some doubt; see the notes after the results.", "values": {"plasma_frequency_eV": 3.0, "rms_fermi_velocity_1e5_m_per_s": 3.75, "resistivity_times_mean_free_path_1e-16_ohm_m2": 21.3, "lowest_plasma_frequency_eV": 1.4, "highest_plasma_frequency_eV": 3.54, "resistivity_times_mean_free_path_along_best_axis_1e-16_ohm_m2": 15.7, "resistivity_times_mean_free_path_along_worst_axis_1e-16_ohm_m2": 73.3}, "structure": {"cell": {"a": 3.862, "c": 20.388}, "sites": [["Sc", "3a", 0, 0, 0], ["Sc", "3a", 0, 0, 0.1958], ["P", "3a", 0, 0, 0.5955], ["Te", "3a", 0, 0, 0.7653]], "relaxed_in": "r²SCAN", "starting_structure": "a calculated one from the Alexandria database"}, "ground_state": {"method": "r²SCAN", "program": "dft", "energy_above_hull_meV_per_atom": 78, "magnetic_order": "none"}, "notes_on_the_results": {"notes": ["The plasma frequency is 3.54 eV in the ab plane and 1.40 along c, with a root mean square of 3.00. On their own k-mesh, these sums have 0.54 states per eV and atom at the Fermi level.", "The resistivity times λ is 15.7 × 10⁻¹⁶ Ω m² in the ab plane and 73.3 along c, with a harmonic mean of 21.3.", "The remaining notes are on the crystal's structure and ground state.", "The crystal lies 78 meV per atom above another structure of this formula, one built by analogy with a form of Sc₂CTe, in space group P6_3/mmc."]}, "run_times": {"this_property": ["r²SCAN single point with band energies, 3 runs (4 atoms, 500 k-points): from 8 s (bands at 98 k-points) to 17 s (bands at 266 k-points) on 4 vCPUs (Intel Xeon), summing to 37 s.", "BoltzTraP2, band interpolation and Boltzmann transport, 2 runs (4 atoms, 1 band): 3 s (98 irreducible k-points) and 3 s (266 irreducible k-points) on 4 vCPUs (Intel Xeon).", "Together these used 2.9 vCPU-minutes."]}}